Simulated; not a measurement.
{"formula": "CoMn2O6", "space_group": "C2/m", "property": "effective masses", "method": {"name": "r²SCAN+U+rVV10 without spin–orbit coupling or phonons, as the bare bands' conductivity masses, averaged over each edge's carriers at 300 K", "program": "The DFT code and BoltzTraP2 26.3.1"}, "notes": ["A carrier's mass is the harmonic mean over directions.", "The distance to the next band is the least at one k-point, among the states within 0.1 eV of the edge.", "A density-of-states mass is that of one band with both spins which would hold as many carriers.", "The moments are held in their order, which a real crystal may have lost at 300 K. Another order, even of nearly the same energy, can halve or double a heavy mass.", "These masses can depend strongly on the U, and with the same U two codes differed by a quarter in one of our tests. Real carriers in such a crystal may hop as small polarons, which are left out.", "Coordinates of k are in the reciprocal axes of the conventional cell.", "The remaining notes are on the crystal's structure and ground state.", "In our tests on oxides, the gap in r²SCAN with a U missed measured ones by 0.5 eV on average, and was about as often too wide as too narrow.", "r²SCAN+U+rVV10 can choose the wrong magnetic order, or give one to a crystal that really has none."], "caution": "Some of these results are doubtful; see the notes after them.", "values": {"electron_mass_mₑ": 1.2, "electron_masses_by_direction_mₑ": {"along b": 0.84, "at 2° from the normal to the ab plane": 1.3, "at 2° from a": 2.2}, "electron_mass_within_layers_mₑ": 1.1, "electron_density_of_states_mass_mₑ": 1.3, "effective_density_of_conduction_states_at_300_K_per_cm3": 3.6e+19, "conduction_bottom_at": "near k = (0, 0.29, 0.5)", "distance_to_the_next_conduction_band_of_its_spin_eV": 0.29, "distance_to_the_conduction_bottom_of_the_other_spin_eV": 0.17, "hole_mass_mₑ": 3.5, "hole_masses_by_direction_mₑ": {"at 17° from [101]": 2.1, "along b": 4.2, "at 24° from [10−1]": 7.0}, "hole_mass_within_layers_mₑ": 2.8, "hole_density_of_states_mass_mₑ": 2.9, "effective_density_of_valence_states_at_300_K_per_cm3": 1.2e+20, "valence_top_at": "zone-boundary point k = (1, 0, 0)", "distance_to_the_next_valence_band_of_its_spin_eV": 0.08, "distance_to_the_valence_top_of_the_other_spin_eV": 0.2}, "structure": {"cell": {"a": 12.002, "b": 2.852, "c": 5.5, "beta": 100.34}, "sites": [["Co", "2a", 0, 0, 0], ["Mn", "4i", 0.3341, 0, 0.6689], ["O", "4i", 0.1577, 0, 0.1003], ["O", "4i", 0.1737, 0, 0.5622], ["O", "4i", 0.4931, 0, 0.774]], "relaxed_in": "r²SCAN+U+rVV10 (U = 2.3 eV on Co and 1.7 eV on Mn)", "starting_structure": "a calculated one from the Alexandria database"}, "ground_state": {"method": "r²SCAN+U+rVV10", "program": "dft", "energy_above_hull_meV_per_atom": 120, "magnetic_order": "ferromagnetic", "kind_of_order_is_decided_in_this_method": false}, "notes_on_the_results": {"notes": ["HSE06 puts the conduction bottom at zone-boundary point k = (0.5, 0.5, 0), so the electrons' masses may differ from these.", "The gap of these bands, 1.48 eV, is well under HSE06's, 2.55, but HSE06 can overstate the gaps of such compounds, so either may be the nearer.", "The remaining notes are on the crystal's structure and ground state.", "The magnetic order is undecided, since the lowest states are too close to rank with confidence.", "The gap depends on the order: in r²SCAN+U+rVV10 and on the same k-points, another state, with opposed spins and no net moment, has a gap that is 0.30 eV wider."], "on_the_method": {"known_error": "We have no test on magnets or on bands as narrow as its holes', whose masses depend strongly on the functional and the U, and whose real carriers often hop as small polarons."}}, "run_times": {"this_property": ["r²SCAN+U+rVV10 single point with band energies, 6 runs (9 atoms, 640 k-points, spin-polarised): from 11 s (bands at 1 k-point) to 20 s (bands at 320 k-points) on 16 vCPUs (AMD EPYC), summing to 1.7 min.", "BoltzTraP2, band interpolation and Boltzmann transport (9 atoms, 7 bands, 686 irreducible k-points): 17 s on 4 vCPUs (Intel Xeon).", "Together these used 28 vCPU-minutes."]}}